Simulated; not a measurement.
{"material": "amorphous SiO₂/largely crystalline HfO₂ with an oxide layer of 75% Na and 25% Ga", "family": "dipole layers between amorphous silica and largely crystalline hafnia", "design": {"dopant": "Ga", "codopant": "Na", "share": 75}, "added_cations_1e14_per_cm2": {"Ga": 1.81, "Na": 5.44}, "method": "Learned potentials made this structure. NEP89 quenched the two films, and PET-MAD relaxed them, and then, with every mass set to 25 u, melted the middle of the stack at 5000 K, held it at 3200 K for 4.5 ps, cooled it to 1400 K in 9 ps and then to 100 K, and relaxed it. r²SCAN at 500 eV (PAW, Γ point, dipole correction) then relaxed it for up to 12 steps, towards 0.12 eV/Å. Atoms tagged 0 stayed where the potentials put them, and those tagged 2 moved as one body. The undoped stacks' and crystalline oxides' values were calculated beforehand in the DFT code, with the same PAW files. A threshold shift is the vacuum step of a blank, which is the same stack with a layer of HfO₂, less this stack's.", "check_against_measurements": "This method missed its check: for six elements, differences between mean shifts were 0.32 V off, where 0.25 was allowed and predicting no change gives 0.44. That supports a large change's direction, and not its size. The other quantities are unchecked. No measured shift was compared for Ga. No measured shift was compared for Na.", "limits": "There is no silicon channel, gate metal or fixed charge, and the layer was put at the interface by hand. The potentials have no explicit long-range electrostatics. PET-MAD's energies favour large dipoles more than r²SCAN's do, so it probably exaggerates differences between layers. The slab's free faces can set its gap. The melt's height is fixed by an assumed volume for each oxide, which the added thickness mostly repeats.", "note": "This is one small glass. Its step scatters from glass to glass by 0.6 to 1.2 V, depending on the layer, so only the mean of many is a prediction. A state's shares are as the DFT code divides it among the atoms, and another division would give other shares.", "zero_of_the_shifts": "The blank only adds HfO₂ to HfO₂, which should shift nothing, yet its vacuum step lies 0.26 ± 0.05 V from that of the stack with no layer, for an unknown cause. So the zero of these shifts is unsure by about that much, and those from the blank were mostly more negative than the measured ones.", "threshold_shift_of_all_cells_V": {"mean": -1.174, "standard_error": 0.081, "cells": 125, "mean_from_the_stack_with_no_layer": -0.91}, "r2SCAN": {"vacuum_step_hafnia_less_silica_eV": 1.04, "slab_gap_eV": 3.335, "highest_filled_state_shares": {"O": 0.95, "Si": 0.0, "Hf": 0.05, "Na": 0.0, "Ga": 0.0}, "lowest_empty_state_shares": {"O": 0.69, "Si": 0.25, "Hf": 0.01, "Na": 0.05, "Ga": 0.01}, "threshold_shift_V": -2.392, "largest_force_left_eV_per_angstrom": 0.093, "dopants": {"Ga": {"effective_coordination_number": 3.96, "oxygen_bond_angstrom": 1.865, "share_of_its_oxygens_on_Si": 0.22, "share_of_its_oxygens_on_Hf": 0.89}, "Na": {"effective_coordination_number": 4.39, "oxygen_bond_angstrom": 2.366, "share_of_its_oxygens_on_Si": 0.52, "share_of_its_oxygens_on_Hf": 0.67}}, "Si_O_Si_bridges": 43, "oxygens_on_one_Si": 10, "O_O_bonds": 0}, "structure_from_the_learned_potentials": {"cell_angstrom": [10.5, 10.5, 28.0], "elements": "O O O O Si O O Si O Si O Si O O O O O Si Si O O Si Si Si O Si O O O Si O O O Si Si O O O Si O Si O O Si O Si O O Si O O O O O Si O O O O O O Si O Si Si O O O Si O O Si O O Hf O O O O O Hf O Hf Hf O O O Hf Hf O Hf Hf O O Hf Hf O O O O O O O O O Hf O O Hf Hf O O O O O O O Hf O O O Hf Hf Hf O Hf Hf O O O Hf O O O Hf O O O Hf O Hf O Hf O Na O Na Na Na O O Ga Na O O O Na Ga", "tags": "11101010110011101010101001111111010100000111000000000001100111001111000111221212221211212222211111112212122121221211212111211122221221122111212211111111111111", "positions_angstrom": [[2.535, 5.348, 11.652], [7.825, 8.354, 9.714], [9.894, 1.875, 12.184], [5.884, 2.443, 5.599], [10.436, 0.798, 11.142], [0.564, 1.267, 5.514], [6.986, 2.094, 12.63], [8.22, 1.629, 8.399], [8.587, 6.005, 9.61], [3.099, 5.86, 10.232], [4.979, 0.571, 7.365], [3.121, 4.092, 7.782], [7.076, 9.704, 11.889], [0.538, 8.562, 10.038], [1.266, 7.467, 12.442], [8.508, 2.124, 5.36], [9.364, 8.349, 11.921], [9.2, 8.319, 5.976], [1.679, 8.113, 9.058], [8.0, 7.351, 5.37], [5.338, 0.623, 10.007], [5.835, 0.018, 8.618], [8.281, 9.238, 11.027], [1.862, 1.843, 8.876], [3.276, 1.653, 5.73], [4.37, 8.007, 9.065], [7.996, 2.028, 9.937], [3.584, 4.715, 9.214], [10.265, 5.46, 11.588], [1.108, 5.814, 12.428], [7.948, 4.125, 11.154], [1.897, 6.543, 9.413], [7.012, 6.582, 7.647], [8.67, 5.568, 11.228], [3.934, 6.487, 6.269], [3.068, 8.901, 9.402], [9.583, 1.3, 7.596], [5.411, 6.386, 5.575], [4.66, 1.943, 6.549], [0.157, 7.94, 5.327], [6.974, 6.236, 6.046], [0.877, 10.181, 11.97], [3.186, 2.027, 9.781], [7.162, 2.751, 11.134], [1.915, 0.639, 7.785], [9.534, 1.0, 5.992], [1.792, 3.168, 7.914], [2.84, 7.321, 5.41], [8.152, 7.243, 8.608], [7.395, 0.229, 8.211], [2.162, 9.77, 5.524], [4.149, 7.168, 7.711], [7.429, 4.682, 5.728], [3.195, 5.057, 6.494], [1.643, 8.293, 5.907], [4.091, 1.624, 12.219], [4.413, 6.892, 10.3], [9.048, 9.944, 5.725], [7.467, 2.858, 7.641], [7.792, 6.26, 12.382], [5.62, 3.05, 10.607], [5.489, 4.813, 15.992], [4.41, 3.12, 7.638], [1.981, 0.748, 6.139], [4.493, 1.822, 10.689], [9.263, 10.432, 10.447], [5.608, 8.928, 8.747], [0.692, 1.597, 9.938], [7.337, 3.072, 6.033], [9.196, 7.953, 7.579], [1.437, 8.235, 7.504], [0.418, 8.63, 11.671], [5.672, 4.919, 14.371], [0.374, 8.896, 18.932], [2.272, 0.697, 22.245], [0.52, 7.096, 22.669], [6.339, 9.382, 16.708], [2.276, 9.944, 20.661], [4.242, 2.062, 15.007], [5.773, 9.951, 20.657], [9.271, 0.698, 22.243], [5.772, 7.424, 20.858], [10.04, 0.402, 16.138], [5.772, 0.701, 22.242], [1.905, 7.764, 17.079], [9.327, 8.981, 16.67], [5.772, 2.174, 20.852], [7.236, 9.679, 14.972], [7.523, 8.538, 21.141], [7.523, 4.655, 22.614], [5.772, 5.95, 22.246], [0.524, 3.283, 21.143], [4.024, 4.655, 22.618], [0.632, 3.594, 19.027], [7.61, 5.887, 14.407], [10.491, 7.27, 16.867], [7.718, 3.574, 18.984], [6.741, 5.737, 16.445], [9.085, 3.637, 16.816], [8.723, 4.01, 14.142], [0.522, 4.653, 22.614], [9.273, 7.419, 20.848], [5.928, 3.344, 16.645], [7.525, 7.098, 22.668], [7.49, 8.938, 19.044], [7.523, 3.288, 21.14], [2.272, 7.416, 20.855], [2.333, 2.818, 16.835], [4.021, 8.536, 21.145], [9.466, 4.591, 18.554], [7.523, 9.906, 22.616], [0.521, 9.903, 22.612], [9.081, 0.869, 17.888], [2.272, 2.166, 20.853], [6.016, 1.299, 18.163], [9.506, 6.23, 15.324], [4.02, 7.096, 22.673], [7.569, 2.29, 17.38], [9.274, 2.169, 20.853], [7.16, 7.787, 14.502], [3.948, 3.301, 18.86], [2.356, 4.272, 18.072], [4.022, 3.287, 21.143], [10.393, 4.293, 15.324], [1.341, 10.407, 16.573], [2.264, 9.359, 18.146], [2.272, 5.947, 22.246], [5.772, 4.702, 20.659], [4.022, 1.846, 22.669], [4.024, 9.905, 22.618], [4.236, 2.101, 17.092], [7.521, 1.848, 22.666], [9.27, 9.947, 20.658], [9.319, 6.523, 18.25], [5.603, 9.857, 18.464], [9.273, 4.696, 20.657], [0.522, 1.845, 22.672], [0.778, 5.222, 16.97], [8.782, 1.973, 13.815], [4.044, 8.616, 18.991], [9.272, 5.949, 22.24], [10.494, 2.178, 15.03], [0.523, 8.533, 21.14], [2.275, 4.695, 20.662], [6.165, 4.568, 8.968], [3.782, 0.23, 17.637], [3.422, 4.185, 14.076], [2.236, 0.98, 14.589], [5.794, 8.146, 12.61], [4.025, 5.034, 16.665], [5.63, 10.223, 14.056], [5.262, 1.409, 13.627], [5.746, 4.987, 18.596], [1.185, 5.017, 13.822], [9.179, 10.421, 14.332], [7.66, 1.415, 15.522], [7.448, 7.526, 17.334], [9.163, 9.682, 18.735]]}, "structure_after_r2SCAN": {"cell_angstrom": [10.5, 10.5, 28.0], "elements": "O O O O Si O O Si O Si O Si O O O O O Si Si O O Si Si Si O Si O O O Si O O O Si Si O O O Si O Si O O Si O Si O O Si O O O O O Si O O O O O O Si O Si Si O O O Si O O Si O O Hf O O O O O Hf O Hf Hf O O O Hf Hf O Hf Hf O O Hf Hf O O O O O O O O O Hf O O Hf Hf O O O O O O O Hf O O O Hf Hf Hf O Hf Hf O O O Hf O O O Hf O O O Hf O Hf O Hf O Na O Na Na Na O O Ga Na O O O Na Ga", "tags": "11101010110011101010101001111111010100000111000000000001100111001111000111221212221211212222211111112212122121221211212111211122221221122111212211111111111111", "positions_angstrom": [[2.578, 5.419, 11.625], [7.848, 8.348, 9.719], [9.872, 2.047, 12.086], [5.884, 2.443, 5.599], [10.395, 0.898, 11.122], [0.564, 1.267, 5.514], [7.014, 2.278, 12.608], [8.22, 1.629, 8.399], [8.675, 6.013, 9.54], [3.127, 5.901, 10.201], [4.979, 0.571, 7.365], [3.121, 4.092, 7.782], [7.019, 9.792, 11.779], [0.541, 8.655, 10.0], [1.318, 7.596, 12.352], [8.508, 2.124, 5.36], [9.385, 8.476, 11.935], [9.2, 8.319, 5.976], [1.691, 8.161, 9.058], [8.0, 7.351, 5.37], [5.315, 0.638, 9.986], [5.835, 0.018, 8.618], [8.261, 9.288, 11.017], [1.862, 1.843, 8.876], [3.276, 1.653, 5.73], [4.388, 8.026, 9.049], [8.014, 2.075, 9.92], [3.584, 4.737, 9.195], [10.332, 5.539, 11.535], [1.167, 5.948, 12.364], [7.97, 4.215, 11.093], [1.91, 6.595, 9.415], [7.012, 6.582, 7.647], [8.732, 5.638, 11.173], [3.934, 6.487, 6.269], [3.093, 8.933, 9.379], [9.583, 1.3, 7.596], [5.411, 6.386, 5.575], [4.66, 1.943, 6.549], [0.157, 7.94, 5.327], [6.974, 6.236, 6.046], [0.873, 10.308, 11.923], [3.184, 2.034, 9.77], [7.183, 2.841, 11.088], [1.915, 0.639, 7.785], [9.534, 1.0, 5.992], [1.792, 3.168, 7.914], [2.84, 7.321, 5.41], [8.152, 7.243, 8.608], [7.395, 0.229, 8.211], [2.162, 9.77, 5.524], [4.149, 7.168, 7.711], [7.429, 4.682, 5.728], [3.195, 5.057, 6.494], [1.643, 8.293, 5.907], [4.129, 1.745, 12.195], [4.443, 6.912, 10.266], [9.048, 9.944, 5.725], [7.467, 2.858, 7.641], [7.86, 6.421, 12.25], [5.646, 3.087, 10.518], [5.624, 5.251, 15.891], [4.41, 3.12, 7.638], [1.981, 0.748, 6.139], [4.513, 1.87, 10.662], [9.246, 10.491, 10.428], [5.633, 8.928, 8.714], [0.659, 1.646, 9.891], [7.337, 3.072, 6.033], [9.196, 7.953, 7.579], [1.437, 8.235, 7.504], [0.426, 8.761, 11.634], [5.782, 5.346, 14.268], [0.503, 9.371, 18.82], [2.402, 1.188, 22.142], [0.65, 7.586, 22.566], [6.436, 9.734, 16.632], [2.405, 10.434, 20.558], [4.371, 2.496, 14.937], [5.903, 10.442, 20.554], [9.401, 1.189, 22.14], [5.902, 7.915, 20.755], [10.138, 0.752, 16.035], [5.902, 1.192, 22.138], [2.027, 8.174, 16.988], [9.41, 9.364, 16.548], [5.902, 2.665, 20.748], [7.342, 10.02, 14.916], [7.653, 9.028, 21.038], [7.653, 5.146, 22.511], [5.902, 6.441, 22.143], [0.654, 3.774, 21.04], [4.153, 5.145, 22.515], [0.757, 4.061, 18.919], [7.745, 6.261, 14.304], [10.616, 7.676, 16.743], [7.828, 4.018, 18.881], [6.896, 6.155, 16.331], [9.19, 4.051, 16.743], [8.836, 4.373, 14.05], [0.652, 5.144, 22.511], [9.403, 7.91, 20.745], [6.059, 3.786, 16.552], [7.655, 7.588, 22.565], [7.618, 9.407, 18.94], [7.653, 3.778, 21.037], [2.402, 7.907, 20.752], [2.458, 3.292, 16.708], [4.151, 9.026, 21.042], [9.576, 5.038, 18.476], [7.653, 10.396, 22.513], [0.651, 10.394, 22.509], [9.194, 1.288, 17.769], [2.402, 2.657, 20.75], [6.135, 1.724, 18.06], [9.645, 6.618, 15.189], [4.15, 7.587, 22.57], [7.683, 2.715, 17.296], [9.403, 2.66, 20.75], [7.292, 8.153, 14.361], [4.067, 3.776, 18.744], [2.467, 4.737, 17.971], [4.152, 3.778, 21.04], [10.487, 4.654, 15.284], [1.446, 10.805, 16.453], [2.393, 9.785, 18.038], [2.402, 6.438, 22.143], [5.902, 5.193, 20.556], [4.152, 2.337, 22.566], [4.154, 10.396, 22.515], [4.367, 2.556, 17.036], [7.651, 2.339, 22.564], [9.4, 10.438, 20.555], [9.438, 6.959, 18.129], [5.718, 10.288, 18.373], [9.403, 5.187, 20.554], [0.652, 2.335, 22.569], [0.89, 5.656, 16.863], [8.852, 2.343, 13.768], [4.164, 9.059, 18.882], [9.402, 6.44, 22.137], [10.575, 2.546, 14.944], [0.653, 9.024, 21.037], [2.404, 5.186, 20.559], [6.184, 4.662, 8.996], [3.886, 0.686, 17.539], [3.543, 4.612, 14.121], [2.304, 1.593, 14.711], [5.606, 8.511, 12.775], [4.161, 5.497, 16.543], [5.69, 10.517, 14.043], [5.313, 1.695, 13.611], [5.872, 5.433, 18.489], [1.302, 5.244, 13.789], [9.246, 10.789, 14.236], [7.74, 1.791, 15.438], [7.574, 7.93, 17.281], [9.292, 10.129, 18.657]]}, "run_times": ["melt and quench of 2 cells with the learned potential PET-MAD, 64 runs (158 atoms): 2,685 to 6,241 s each on 4 vCPUs (AMD EPYC, Intel Xeon).", "r²SCAN relaxation, 125 runs (158 atoms): 138 to 780 s each on 16 vCPUs (AMD EPYC, Intel Xeon).", "HSE06 single point, 4 runs (158 atoms): 514 to 1,085 s each on 16 vCPUs (AMD EPYC, Intel Xeon)."]}